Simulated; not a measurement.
{"property": "XPS core-level shifts at a defect", "host": "α-Al₂O₃", "formula": "Al2O3", "space_group": "R-3c", "defect": "Ge on a site of Al next to La on a site of Al", "symbol": "Ge_Al–La_Al(+1)", "charge": 1, "series": ["Core-level shifts of Ge in α-Al₂O₃", "Core-level shifts of the host's atoms around a guest on a site of Al next to La on a site of Al in α-Al₂O₃"], "method": "Every value is calculated by DFT, and not measured, in the plane-wave PAW program VASP 6.6.1. The cell has 190 sites, on a lattice from r²SCAN in our DFT code, with one mean-value k-point, a cutoff of 410 eV, a finer grid for the density than usual and the PAW files Al_GW, Ge_d_GW, La and O. The start is the lowest state of this charge in an earlier search of many sites, shapes and spins, in r²SCAN and HSE06. Its relaxation is in the meta-GGA r²SCAN, as a closed shell. That state's bonds, charges and core levels are used to choose at most three atoms, within 5.5 Å of the defect. On that structure, r²SCAN, the screened hybrid HSE06 and the GGA PBEsol give each one's binding energy as the difference of two total energies (ΔSCF), without and with a whole core hole. Its electron leaves the cell, the valence electrons relax, and the atoms and the other core electrons are held. The hole has no spin, and there is no spin–orbit coupling. Such an energy holds a constant of the PAW file, so only its shift is given, from a reference in the same supercell. Our own code aligns each cell with the perfect one by its far atoms' core levels, and takes out the potential of a charged defect's images, as Kumagai and Oba's point charges (Phys. Rev. B 89, 195205) in the crystal's calculated static permittivity. Bader charges are from critic2, with the smooth valence density summed in the whole density's basins, so they can differ from all-electron ones. The warm-ups start from neutral atoms' density, which in a charged cell draws a harmless warning from VASP's mixer (BRMIX).", "definitions": "A positive shift is to a higher binding energy. It's that between two peaks of one sample, with one Fermi level, in the limit of few defects. A defect that moves the Fermi level also moves all the peaks together, which isn't counted. A charged defect's own potential is counted, with no screening by free carriers or by a nearby defect of the other sign. The initial-state part is from the Kohn–Sham core level in the ground state, and the screening part is the rest, which is negative where the electrons screen the hole better than at the reference. The final state is the one that an SCF with a closed shell reached, and there are no satellites, widths or intensities. Few atoms lie beside a dilute defect, so a shift doesn't show that its peak could be seen. A small v is a vacancy.", "lab_check": "This method missed its lab check, whose mark was a mean miss of 25%. On 36 shifts of a host's atom with one or two known bonds changed, r²SCAN's mean miss was 0.63 eV, or 56% of the measured shifts' mean size (59% in HSE06 and 52% in PBEsol). Of the 34 that were measured at 0.3 eV or more, it gave 33 the right sign and 1 almost no shift, but it gave the smaller shift of Si–H in silicon the wrong sign. All are lines of O, C, Si, Ge or As, so no metal's line was checked, and none was measured at a lone defect in a bulk crystal. They are of the same bond at a surface, at an interface or in a film, where its strain, screening and charge differ. Our shift was too large in 13 of the 14 where our defect was charged (mostly O–H), and too small in 15 of the 22 where it was neutral. On 6 shifts between two forms of a guest, mostly in heavily doped or implanted samples, r²SCAN's mean miss was 2.55 eV (89%), with every sign right. Most of that miss is from two shifts in SiO₂ between forms of opposite charge, which it made about 2.5 times too large.", "known_error": "In our tests in r²SCAN, a cell about twice as large moved 35 shifts at 16 charged defects by a mean 0.02 eV (1.5% of their mean size) and at most 0.08, and 12 shifts at 6 neutral ones by a mean 0.04 eV (6%) and at most 0.15, at a deep defect in silicon. A cutoff of 600 eV with harder PAW files for the light elements moved 20 shifts by a mean 0.01 eV (0.7%). Like atoms' core levels in the perfect cells differ by up to 0.04 eV, and mostly by under 0.01, so a shift of under 0.1 eV means little. Searching 61 defects again, with three times the random moves, found a lower state at 7 of their 183 stable charges (4%).", "notes": ["La's own line isn't given, as charge that falls into its 4f shell splits that line."], "lines": [{"line": "Ge 2p", "atom": "Ge1", "which": "the defect's own Ge", "neighbours_in_r²SCAN": "6 O at 1.88 to 1.93 Å", "Bader_charge_in_r²SCAN_e": 2.53, "against": "the line of Ge_Al(+1) in the same crystal", "shift_eV": {"r²SCAN": -0.31, "HSE06": -0.3, "PBEsol": -0.29}, "agreement_between_methods": "The three methods agree on the sign. They span 0.02 eV, or 7% of their mean size.", "parts_in_r²SCAN_eV": {"initial_state": -0.29, "screening": -0.02}, "alignment_and_images_included_in_r²SCAN_eV": 0.14, "reference_sites_in_r²SCAN": [{"neighbours": "6 O at 1.85 to 1.96 Å", "Bader_charge_e": 2.52}]}, {"line": "O 1s", "atom": "O6", "which": "the O whose bonds the defect changes most, or one of several such, which is on or near a site of its own, 1.9 Å from the nearest part of the defect", "neighbours_in_r²SCAN": "2 Al at 1.85 to 1.90 Å, 1 Ge at 1.93 Å and 1 La at 2.53 Å", "Bader_charge_in_r²SCAN_e": -1.52, "against": "the line of O in the perfect crystal", "shift_eV": {"r²SCAN": 0.22, "HSE06": 0.25, "PBEsol": 0.21}, "agreement_between_methods": "The three methods agree on the sign. They span 0.04 eV, or 18% of their mean size.", "parts_in_r²SCAN_eV": {"initial_state": 0.61, "screening": -0.39}, "alignment_and_images_included_in_r²SCAN_eV": 0.47, "reference_sites_in_r²SCAN": [{"neighbours": "4 Al at 1.86 to 1.97 Å", "Bader_charge_e": -1.68}]}, {"line": "O 1s", "atom": "O4", "which": "of the O at and around the defect, the one with the largest initial-state shift, which is on or near a site of its own, 1.9 Å from the nearest part of the defect", "neighbours_in_r²SCAN": "3 Al at 1.88 to 2.00 Å and 1 Ge at 1.89 Å", "Bader_charge_in_r²SCAN_e": -1.55, "against": "the line of O in the perfect crystal", "shift_eV": {"r²SCAN": 0.6, "HSE06": 0.62, "PBEsol": 0.58}, "agreement_between_methods": "The three methods agree on the sign. They span 0.04 eV, or 7% of their mean size.", "parts_in_r²SCAN_eV": {"initial_state": 0.93, "screening": -0.33}, "alignment_and_images_included_in_r²SCAN_eV": 0.46, "reference_sites_in_r²SCAN": [{"neighbours": "4 Al at 1.86 to 1.97 Å", "Bader_charge_e": -1.68}]}], "structure_in_r²SCAN": {"shape": "One Ge lies on a 6-fold site of Al, with 6 O at 1.88 to 1.93 Å. One La lies 0.62 Å from a 6-fold site of Al, with 9 O at 2.14 to 2.79 Å. Those two atoms are 3.18 Å apart.", "largest_force_eV_per_Å": 0.03, "nearest_and_most_shifted_atoms": {"columns": "atom, x, y and z (Å from the defect's middle), Bader charge (e), and initial-state shift (eV; Al 2p, Ge 2p and O 1s) from its own site in the perfect crystal, or for one of the defect's own atoms from its reference", "rows": ["Ge1 0.001 0.000 1.588 +2.53 -0.29", "La2 0.000 0.000 -1.588 +2.05 –", "O3 1.640 -0.104 2.513 -1.55 +0.93", "O4 -0.730 1.472 2.513 -1.55 +0.93", "O5 -0.910 -1.368 2.513 -1.55 +0.93", "O6 0.795 1.313 0.424 -1.52 +0.61", "O7 0.740 -1.345 0.425 -1.52 +0.61", "O8 -1.535 0.032 0.425 -1.52 +0.61", "O9 -1.144 1.788 -1.825 -1.58 -0.03", "O10 -0.976 -1.885 -1.825 -1.58 -0.03", "O11 2.120 0.097 -1.825 -1.58 -0.03", "O12 0.724 1.437 -3.864 -1.67 +0.60", "O13 0.883 -1.346 -3.864 -1.67 +0.60", "O14 -1.607 -0.091 -3.864 -1.67 +0.60", "Al15 0.008 2.798 1.205 +2.52 +0.34", "Al16 2.419 -1.406 1.205 +2.52 +0.34"]}, "references": {"Ge_Al(+1)": "One Ge lies on a 6-fold site of Al, with 6 O at 1.85 to 1.96 Å."}, "primitive_cell_Å": ["-4.7596 0.0000 0.0000", "2.3798 -4.1219 0.0000", "-2.3798 1.3740 4.3321"], "supercell_matrix": [[-2, -3, -1], [0, 2, -1], [3, 0, -1]], "nearest_image_Å": 12.7}, "run_times": ["r²SCAN relaxation in VASP, with core levels and a triplet's single point, 2 runs (190 atoms): 669 to 1,007 s each on 16 vCPUs (AMD EPYC).", "r²SCAN relaxation of the perfect cell in VASP, with core levels (190 atoms): 185 s on 16 vCPUs (Intel Xeon).", "r²SCAN single point in VASP, and its Bader charges in critic2, 3 runs (190 atoms): 328 to 443 s each on 16 vCPUs (AMD EPYC, Intel Xeon).", "r²SCAN single points without a core hole and with each, in VASP, from a semilocal warm-up, 3 runs (190 atoms): 386 to 770 s each on 16 vCPUs (AMD EPYC, Intel Xeon).", "HSE06 single point without a core hole, in VASP, from a semilocal warm-up, 3 runs (190 atoms): 898 to 1,434 s each on 16 vCPUs (AMD EPYC).", "HSE06 single point with a core hole, in VASP, from a semilocal warm-up, 5 runs (190 atoms): 948 to 1,823 s each on 16 vCPUs (AMD EPYC, Intel Xeon).", "PBEsol single points without a core hole and with each, in VASP, from a semilocal warm-up, 3 runs (190 atoms): 163 to 481 s each on 16 vCPUs (AMD EPYC).", "PBEsol single point without a core hole, in VASP, from a semilocal warm-up (190 atoms): 137 s on 16 vCPUs (AMD EPYC)."]}